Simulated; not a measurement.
{"step": "SiH(CH3)3* → Si(CH3)3* + H*", "covered_by": "Br*, 6 in the cell, or 5.3 a nm²", "face": "Mo(110)", "about": "Part of a network of reactions for the thermal atomic layer deposition of Mo on itself. The slab was cut from the crystal at rev-vdW-DF2's lattice (a = 3.149 Å), and is 6.7 Å thick, with its lowest 50% of atoms held. In rev-vdW-DF2's tests of this slab with Cl, CO and an adatom, a finer k-mesh than the energies' moved an energy of adsorption by up to 0.03 eV (1.5%), a wider cell (where the site was the same) by 0.02 eV (0.8%), and more held layers by 0.02 eV (0.9%), where the percentages are of those energies' mean size. ", "method": "Plane-wave PAW DFT in our DFT code. rev-vdW-DF2 made the structures and vibrations, from starts that learned potentials proposed, and r²SCAN+rVV10, optB88-vdW and RPBE are single points on those structures. optB88-vdW is close kin to rev-vdW-DF2, so their agreement shows little. RPBE has no dispersion, so it binds large fragments too weakly, to the slab and to each other. A star marks what is adsorbed. Energies are electronic, with no zero-point energy unless they say so. PET-MAD ran with D3 dispersion. The slab is Mo64, with its lowest 32 atoms held, in a cell of 1.12 nm² by 25 Å, with a dipole correction. Its k-mesh is 2×2 shifted for structures and 3×3 for energies, which are extrapolated from a Gaussian smearing of 0.2 eV. Each energy had a search for lower electronic states. rev-vdW-DF2's also tested for a magnet, and the other methods have spin only where it found one. In a bond or a structure the slab's atoms are marked (s) and the layer's (l), and z is from the slab's highest atom under the layer alone. Atoms count as bonded within 1.22 times the sum of their covalent radii plus 0.1 Å, and hollows of different stacking aren't told apart. Wavenumbers are with the slab held still, so by the reduced mass the stretch of a bond to one of its atoms is too low, by up to about half where that atom is much the lighter. The layer is held still too, so the stretch of a heavy atom's bond to one of its light atoms can be several times too low. The layer's copies are spectators, and whatever the equation names is added to them. Every structure has that same count, which stay whole on the slab but are arranged anew, and its energy is taken against the layer alone, as its own search arranged it, which needn't be the lowest way. What is added can squeeze the spectators into the rest of a small cell, which can cost more than on a wide face at this coverage. Only a metal atom that is added, bare or in a complex, may bond to spectators, and not if one of its ligands is their like. Any other bond to one counts as another species, and so as another step. Whether such a layer would form, or last at a process's temperature, isn't tested here. Each reactant and product is at its lowest found, in a cell of its own with the whole layer. But SiH(CH3)3* was sought by landing the free molecule, so a lower form may lie behind a barrier. A path may pass through such a form, and the values still count from the given one.", "the_layer_alone_in_rev-vdW-DF2": {"copies_by_their_bonds": {"Br to 3 Mo": 6}}, "search": "The learned potential PET-MAD began 18 scans and 40 guesses with the bonds half made, tried tops in 112 further arrangements of the spectators, and refined the lowest. DFT tried 3 of its lowest paths, and a lower one may exist. Moves between sites, of the spectators too, are taken to be faster than the step.", "known_errors": ["Against 15 barriers of small molecules on Ru, Rh, Ir and NiAl, derived from measurements (three are those of functionals that match molecular beams, one of them RPBE), the mean absolute error was 0.41 eV (46% of the mean size) in rev-vdW-DF2, 0.50 (55%) in r²SCAN+rVV10, 0.35 (39%) in optB88-vdW and 0.16 (18%) in RPBE. On average rev-vdW-DF2 put the 7 from the gas 0.56 eV (77%) too low, the 5 splittings on the surface 0.29 eV (31%) too low and the 3 recombinations 0.28 eV (22%) too high. In rev-vdW-DF2, 29 differences between them of over 0.2 eV (0.87 on average) were 58% off, and 86% had the right sign. So rev-vdW-DF2 missed our pass mark (0.2 eV and 25%, with differences under 50% off and 85% right in sign). RPBE met it. Trends between faces are barely tested. No measured case had a halogen, a precursor or a large ligand, or was on Mo or a silicide.", "That check is of clean faces. Among spectators only two values were checked, water's binding among O on Ru and CO's barrier to burning among O on Rh (with 0.44 of a layer, against the measured 0.5), and the mean absolute error was 0.18 eV (20% of the mean size) in rev-vdW-DF2, 0.33 (37%) in r²SCAN+rVV10, 0.18 (21%) in optB88-vdW and 0.27 (30%) in RPBE. These are too few for a pass.", "A lower arrangement may exist. A fragment that is no step's reactant has seldom had such a start.", "Of 161 random states and tops on covered faces, a search twice as long from another seed found one lower by over 0.1 eV for 29 (18%), by 1.12 eV at most, and only a higher one for 25. It found one for 1 of the 2 that had none.", "In 14 random cases with no spin in the narrower cells, VASP's r²SCAN+rVV10 gave the saddles' heights over their two ends within 0.008 eV of this program's on average (1.0% of their mean size), and 0.04 eV at worst."], "outcome": "The top is a saddle that was converged on DFT's forces, with a negative curvature along its mode. DFT relaxations from its two sides gave the structures before and after it. Those could stop at 0.05 eV/Å, so either may be a shelf and no true minimum.", "top_above_the_reactants_eV": {"covered": {"rev-vdW-DF2": 0.16, "r²SCAN+rVV10": 0.08, "optB88-vdW": 0.26, "RPBE": 0.44, "range": "0.36 eV, 153% of their mean size (0.18 eV without RPBE)"}}, "top_above_the_free_molecule_eV": {"covered": {"rev-vdW-DF2": -0.29, "r²SCAN+rVV10": -0.44, "optB88-vdW": -0.3, "RPBE": 1.19, "range": "1.63 eV, 294% of their mean size (0.15 eV without RPBE)", "signs": "differ, but only by RPBE's"}}, "rates": {"about": "By transition-state theory, at kT/h over the highest in free energy of the top and the two sides, with no tunnelling, diffusion or count of equivalent paths. Where two fragments meet, a constant is per site, and is to be multiplied by both coverages. The adsorbate's atoms vibrate harmonically on a rigid slab, with imaginary modes and those under 50 cm⁻¹ raised to that, which understates the entropy of what is loosely bound. They leave out the layer's own vibrations and the entropy of its arrangements. The products apart have no energy here, so no rise to them is counted.", "°C": [200, 300, 400], "forward": {"rev-vdW-DF2_zero_point_change_to_the_top_eV": -0.03, "rev-vdW-DF2_prefactor_over_the_top_at_300_°C_per_s": "4.2e+11", "log10_rate_constant_per_s": {"rev-vdW-DF2": [10.3, 10.5, 10.7], "r²SCAN+rVV10": [11.1, 11.2, 11.3], "optB88-vdW": [9.2, 9.6, 9.9], "RPBE": [7.2, 8.0, 8.5], "range": [3.9, 3.2, 2.8], "range_without_RPBE": [1.9, 1.6, 1.4]}}, "from_the_gas": {"about": "Of an ideal gas that is trapped at every collision, and then either leaves or takes this step, on 15 sites a nm². It assumes a free way to where the path begins, which may be a ready hole in the layer, so the real chance may be orders of magnitude lower.", "collisions_per_site_and_s_at_10_Pa": [9400.0, 8500.0, 7900.0], "log10_chance_per_collision_if_the_way_in_is_free": {"rev-vdW-DF2": [-2.0, -2.4, -2.7], "r²SCAN+rVV10": [-0.5, -1.1, -1.6], "optB88-vdW": [-1.9, -2.3, -2.6], "RPBE": [-17.7, -15.4, -13.8], "range": [17.2, 14.3, 12.2], "range_without_RPBE": [1.5, 1.3, 1.1]}}}, "in_rev-vdW-DF2": {"apart": {"SiH(CH3)3*": "H to 1 Mo", "H*": "H to 3 Mo"}, "along_the_path": {"before": {"eV_against_the_top_on_the_structures_mesh": -0.07, "parting_Si5–H6_Å": 1.56, "bonded": "H to 1 Mo"}, "top": {"eV_against_the_top_on_the_structures_mesh": 0.0, "parting_Si5–H6_Å": 1.68, "bonded": "Si to 1 Mo; H to 1 Mo"}, "after": {"eV_against_the_top_on_the_structures_mesh": -0.38, "parting_Si5–H6_Å": 2.8, "bonded": "H to 1 Mo; Si to 2 Mo; H to 3 Mo"}}, "at_the_top": {"bonds_to_the_slab_Å": {"Si5–Mo(s)": [2.87], "H6–Mo(s)": [1.83]}, "own_bonds_Å": {"C1–Si5": 1.9, "Si5–H6": 1.68, "Si5–C7": 1.89, "Si5–C11": 1.89}, "bader_charge_e": -0.16, "bader_charges_e": {"C1": -0.71, "Si5": 2.5, "C7": -0.68, "C11": -0.7}, "work_function_eV": {"the_layer_alone": 4.43, "with_it": 4.13}, "wavenumbers_cm-1": "89i 80 88 113 137 147 174 225 231 244 268 277 395 581 648 660 690 700 736 789 809 825 954 1221 1225 1238 1351 1391 1403 1405 1414 1422 1604 2736 2913 2933 2935 3001 3004 3016 3039 3060", "to_the_nearest_spectators_Å": ["H10–Br(l) 2.84", "H13–Br(l) 2.93", "H4–Br(l) 2.99"], "structure_Å": "C1 0.00 0.00 2.89; H2 -0.32 0.45 3.85; H3 -0.59 0.57 2.13; H4 -0.33 -1.05 2.89; Si5 1.90 0.07 2.81; H6 3.04 -0.34 1.66; C7 2.39 -1.34 3.97; H8 1.90 -1.16 4.94; H9 3.47 -1.37 4.13; H10 2.06 -2.33 3.61; C11 2.59 1.58 3.71; H12 1.94 1.79 4.58; H13 2.66 2.50 3.11; H14 3.59 1.34 4.10; Mo(s) 2.41 0.12 0.00; Br(l) 0.45 -4.11 2.09; Br(l) 4.36 4.65 2.10; Br(l) -3.16 -1.63 2.10"}}, "notes": ["SiH(CH3)3* is bound differently on the clean face (no bond to the slab), so the two faces' values are of unlike states.", "The clean face's top is no saddle.", "The two faces' tops are bound in unlike ways, so their difference includes a change of path.", "In RPBE the reactant lies above the free molecule at this structure, so barriers and rates from that state mean little there."], "doubts": ["The barrier to getting through the layer from the gas has no estimate here, and may be what limits this step.", "Some of these results are doubtful; see the notes after them."], "notes_on_the_results": {"doubts": ["In rev-vdW-DF2 2 of 5 starts of SiH(CH3)3* on the clean face didn't stay as they were. The lowest of those became Si(CH3)3* + H*, 1.54 eV below the given state, which may be short-lived.", "On PET-MAD 35 of 112 starts of SiH(CH3)3* on the clean face broke up, so it may split as it lands. Its state is only the lowest that stayed whole."]}, "run_times": ["a search for a fragment's layers with the learned potential PET-MAD (78 atoms): 1,186 s on 16 vCPUs (AMD EPYC).", "anneals by molecular dynamics, and relaxations with a learned potential, and not DFT (70 atoms): 137 s on one shared H100.", "relaxations with a learned potential, and not DFT (70 atoms): 1 s on one shared H100.", "rev-vdW-DF2 relaxation of a slab in our DFT code, 5 runs (70 atoms): 35 to 64 s each on 16 vCPUs (AMD EPYC, Intel Xeon).", "rev-vdW-DF2 single point on a slab in our DFT code, with a search for lower electronic states, 4 runs (70 to 84 atoms): 18 to 619 s each on 16 vCPUs (AMD EPYC, Intel Xeon).", "a search for a fragment's poses with the learned potential PET-MAD (78 atoms): 502 s on 16 vCPUs (Intel Xeon).", "a search for a step's saddles with the learned potential PET-MAD, 2 runs (78 to 84 atoms): 1,012 to 1,177 s each on 16 vCPUs (Intel Xeon).", "a search for a fragment's poses among spectators with the learned potential PET-MAD (84 atoms): 463 s on 16 vCPUs (Intel Xeon).", "rev-vdW-DF2 search for a saddle and its ends in our DFT code, with the learned potential PET-MAD choosing the steps (84 atoms): 1,023 s on 16 vCPUs (AMD EPYC).", "r²SCAN+rVV10 single point on a slab in our DFT code, with a search for lower electronic states, 2 runs (70 to 84 atoms): 139 to 155 s each on 16 vCPUs (AMD EPYC).", "optB88-vdW single point on a slab in our DFT code, with a search for lower electronic states, 2 runs (70 to 84 atoms): 65 to 103 s each on 16 vCPUs (Intel Xeon).", "RPBE single point on a slab in our DFT code, with a search for lower electronic states, 2 runs (70 to 84 atoms): 48 to 92 s each on 16 vCPUs (Intel Xeon).", "rev-vdW-DF2 force constants of an adsorbate by finite differences in our DFT code, 3 runs (84 atoms): 528 to 976 s each on 16 vCPUs (AMD EPYC, Intel Xeon)."]}